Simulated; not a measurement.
{"formula": "Ca2Ga2Se2S3", "space_group": "P-3m1", "property": "electronic permittivity and Born charges", "method": {"name": "HSE06 perturbation theory, with the ions held, on the structure from r²SCAN+rVV10", "program": "dft", "known_error": "In our tests of HSE06 on 19 crystals without moments, the electronic permittivity was typically 2% from the measured one, and at worst 35% too low."}, "notes": ["The indices and the reflectance, at normal incidence, hold well below the gap and above the vibrations, and the polarisability is by Clausius and Mossotti's relation. A single permittivity is a mean over directions, and the single index and the reflectance follow from the mean electronic permittivity. The principal indices are listed lowest first, and the birefringence is their spread.", "Tensors have x along a and y in the plane of a and b, and a Born tensor is that of the atom at its site's listed position, with a row for each direction of the field. An element's sites are numbered in the structure's order.", "The structure's stability wasn't tested in HSE06.", "The remaining notes are on the crystal's structure and ground state.", "The gap in r²SCAN+rVV10 is typically 20 to 30% too narrow, by our tests."], "caution": "Some of these results are doubtful; see the notes after them.", "structure": {"cell": {"a": 3.933, "c": 16.138}, "sites": [["Ca", "2d", "1/3", "2/3", 0.1033], ["Ga", "2d", "1/3", "2/3", 0.6662], ["Se", "2d", "1/3", "2/3", 0.3991], ["S", "1a", 0, 0, 0], ["S", "2d", "1/3", "2/3", 0.8012]], "relaxed_in": "r²SCAN+rVV10", "starting_structure": "a calculated one, made by putting other elements into a structure from the Materials Project or the Crystallography Open Database and relaxing it with the learned potential PET-OMat"}, "values": {"electronic_permittivity": 5.27, "refractive_index": 2.3, "principal_refractive_indices": [2.207, 2.34, 2.34], "birefringence": 0.133, "reflectance_below_the_gap": 0.155, "electronic_polarisability_Å3_per_formula_unit": 30.3, "electronic_permittivity_tensor": [[5.47, 0, 0], [0, 5.47, 0], [0, 0, 4.87]], "born_charges_e": [{"site": "Ca", "mean": 2.32, "tensor": [[2.27, 0, 0], [0, 2.27, 0], [0, 0, 2.43]]}, {"site": "Ga", "mean": 2.66, "tensor": [[2.92, 0, 0], [0, 2.92, 0], [0, 0, 2.14]]}, {"site": "Se", "mean": -1.87, "tensor": [[-2.43, 0, 0], [0, -2.43, 0], [0, 0, -0.74]]}, {"site": "S1", "mean": -2.37, "tensor": [[-2.31, 0, 0], [0, -2.31, 0], [0, 0, -2.49]]}, {"site": "S2", "mean": -1.93, "tensor": [[-1.61, 0, 0], [0, -1.61, 0], [0, 0, -2.59]]}]}, "ground_state": {"method": "r²SCAN+rVV10", "program": "dft", "energy_above_hull_meV_per_atom": 35, "magnetic_order": "none"}, "notes_on_the_results": {"notes": ["Those differ slightly, which adds to the error of any difference between the runs, and can by itself fail a check.", "The field's k-mesh was a little too coarse. So HSE06's response is corrected by two thirds of the change that r²SCAN shows from that mesh to a converged one, since HSE06's electronic permittivity changed by about that share in our tests. Uncorrected, the mean electronic permittivity is 5.19.", "Where the gap without exact exchange is narrow or closed, as it is here, HSE06's electronic permittivity can be far off."]}, "run_times": {"this_property": ["HSE06 single point (9 atoms, 36 k-points): 8 s on 16 vCPUs (AMD EPYC).", "HSE06 DFPT permittivity and Born charges with their ground state (9 atoms, 36 k-points): 3.4 min on 16 vCPUs (AMD EPYC).", "r²SCAN DFPT permittivity and Born charges with their ground state (9 atoms, 36 k-points): 94 s on 4 vCPUs (Intel Xeon).", "r²SCAN DFPT permittivity and Born charges with their ground state (9 atoms, 144 k-points, further k-points of its own for the field's response): 27 s on 16 vCPUs (AMD EPYC).", "Together these used 70 vCPU-minutes."]}}